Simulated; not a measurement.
{"formula": "Ba2V2O7", "space_group": "P-1", "property": "vacancy", "of": {"defect": "V vacancy", "site": ["V", "2i", 0.2301, 0.401, 0.6035], "charge": 0}, "method": {"name": "r²SCAN supercell, relaxed in a fixed cell", "program": "dft", "known_error": "In 25 pure metals the vacancy's energy was 0.3 eV from the measured one on average and up to 1.1 eV off, and five vacancies other than O's in compounds with a gap were 0.2 to 1.1 eV too low; no alloy or metallic compound was checked, and of magnetic compounds only two oxides, whose O vacancies were 0.3 and 0.9 eV too high."}, "notes": ["It is in a supercell of 88 atoms that repeats every 10.3 Å.", "In the compound the chemical potential of V is at most its element's, and wherever it is lower, the vacancy costs less by as much.", "Only the neutral defect was calculated, though in a crystal with a gap a charged one may cost less.", "An element's sites are numbered in the order in which the structure lists them.", "The remaining notes are on the crystal's structure and ground state.", "In our tests on thirteen oxides of pentavalent V, the gap in r²SCAN was from 13% narrower than the measured one to 30% wider, and more often wider."], "caution": "The crystal's structure or ground state is in some doubt; see the notes after the results.", "values": {"formation_energy_with_its_atom_put_in_its_element_eV": 11.14, "the_same_with_no_atom_moved_eV": 16.77, "element_as": "bcc V (space group Im-3m)", "change_of_net_moment_muB": 1.0}, "structure": {"cell": {"a": 7.336, "b": 7.344, "c": 13.572, "alpha": 80.76, "beta": 87.63, "gamma": 89.63}, "sites": [["Ba", "2i", 0.0862, 0.3308, 0.1575], ["Ba", "2i", 0.2289, 0.741, 0.3449], ["Ba", "2i", 0.3304, 0.2844, 0.8581], ["Ba", "2i", 0.3605, 0.8702, 0.6417], ["V", "2i", 0.1575, 0.8092, 0.0841], ["V", "2i", 0.1719, 0.1961, 0.4134], ["V", "2i", 0.2301, 0.401, 0.6035], ["V", "2i", 0.4331, 0.8027, 0.8943], ["O", "2i", 0.0049, 0.3233, 0.9541], ["O", "2i", 0.0076, 0.1195, 0.3478], ["O", "2i", 0.0563, 0.9516, 0.1535], ["O", "2i", 0.091, 0.2854, 0.5248], ["O", "2i", 0.0937, 0.4421, 0.7008], ["O", "2i", 0.2911, 0.6627, 0.1585], ["O", "2i", 0.2951, 0.3525, 0.3357], ["O", "2i", 0.2977, 0.9229, 0.9782], ["O", "2i", 0.2992, 0.6676, 0.8362], ["O", "2i", 0.3145, 0.0166, 0.4474], ["O", "2i", 0.3133, 0.5977, 0.5392], ["O", "2i", 0.3974, 0.2601, 0.6536], ["O", "2i", 0.3973, 0.3172, 0.0476], ["O", "2i", 0.4801, 0.033, 0.1957]], "relaxed_in": "r²SCAN", "starting_structure": "a calculated one from the Materials Project"}, "ground_state": {"method": "r²SCAN", "program": "dft", "energy_above_hull_meV_per_atom": 0, "magnetic_order": "none"}, "notes_on_the_results": {"notes": ["Of the sites that DFT relaxed, the cheapest is V3.", "Relaxing moves the nearest atoms: 4 O by between 0.90 Å inwards and 0.31 Å outwards. That counts only the distance from the site, and the whole move is up to 1.67 Å. The distances that shorten by 0.4 Å or more, to under 3.6 Å, are 2 O–O from 2.78 to 1.35 Å, 1 Ba–O from 4.57 to 3.15 Å, 1 O–O from 2.70 to 2.24 Å and 1 O–O from 4.14 to 3.31 Å.", "The crystal's gap in r²SCAN is 3.92 eV, and the vacancy leaves 5.0 electrons in it, about 0.4 eV above the valence band, and 1.0 empty states in it, about 2.2 eV above the valence band. Further filled levels lie up to about 0.2 eV above the valence band.", "A learned potential (PET-OMat) gave DFT its first guesses. It also pushed the atoms around this vacancy to look for other minima, and the lowest that it reached in that way led DFT to the same energy as another starting structure. 18 further starting structures for DFT, on three of the sites, had a new bond or two between the vacancy's anions. One of those gave the lowest form. Such a starting structure might lower another site too. Also relaxed: V4 from its first guess, 0.03 eV higher (its largest move is O's 1.47 Å, its shortest new contact is O–O at 1.33 Å and its highest filled level lies about 0.5 eV above the valence band); V2 from the undistorted crystal, 0.19 eV higher (its largest move is O's 1.48 Å, its shortest new contact is O–O at 1.34 Å and its highest filled level lies about 0.5 eV above the valence band); V3 from its first guess, 0.21 eV higher (its largest move is O's 1.47 Å, its shortest new contact is O–O at 1.32 Å and its highest filled level lies about 0.5 eV above the valence band); V4 from a pushed guess, 0.21 eV higher; V3 from the undistorted crystal, 0.24 eV higher; V1 from its first guess, 0.24 eV higher; V2 from its first guess, 0.27 eV higher; V1 from a starting structure with bonded anions, 0.38 eV higher; V3 from a starting structure with bonded anions, 0.63 eV higher; V4 from a starting structure with bonded anions, 0.81 eV higher; V3 from a starting structure with bonded anions, 0.83 eV higher; V4 from a starting structure with bonded anions, 1.16 eV higher; and 3 more.", "The remaining notes are on the crystal's structure and ground state.", "Learned potentials relaxed some other structures of this formula and put them higher, and DFT didn't calculate them, so one may still be lower."]}, "run_times": {"this_property": ["The learned potential PET-OMat, relaxations of a supercell with a vacancy (87 atoms, 4 defect positions): 5.0 min on 16 vCPUs (Intel Xeon).", "r²SCAN relaxation in a fixed cell, 57 runs (4 k-points): from 35 s (88 atoms, 6 steps) to 2.4 min (87 atoms, 19 steps) on 16 vCPUs, summing to 82 min.", "r²SCAN single point, 64 runs: from 17 s (44 atoms, 24 k-points) to 2.4 min (87 atoms, 4 k-points, spin-polarised) on 16 vCPUs (AMD EPYC), summing to 51 min.", "r²SCAN single point (44 atoms, 8 k-points): 23 s on 4 vCPUs (AMD EPYC).", "Together these used 37 vCPU-hours.", "Its runs, timed or not, include those on the perfect crystal, but not any shared ones behind its element's energy."]}}